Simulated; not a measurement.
{"material": "amorphous SiO₂/largely crystalline HfO₂ with an oxide layer of 75% Al and 25% Ag", "family": "dipole layers between amorphous silica and largely crystalline hafnia", "design": {"dopant": "Al", "codopant": "Ag", "share": 25}, "added_cations_1e14_per_cm2": {"Ag": 1.81, "Al": 5.44}, "method": "Learned potentials made this structure. NEP89 quenched the two films, and PET-MAD relaxed them, and then, with every mass set to 25 u, melted the middle of the stack at 5000 K, held it at 3200 K for 4.5 ps, cooled it to 1400 K in 9 ps and then to 100 K, and relaxed it. r²SCAN at 500 eV (PAW, Γ point, dipole correction) then relaxed it for up to 12 steps, towards 0.12 eV/Å. Atoms tagged 0 stayed where the potentials put them, and those tagged 2 moved as one body. The undoped stacks' and crystalline oxides' values were calculated beforehand in the DFT code, with the same PAW files. A threshold shift is the vacuum step of a blank, which is the same stack with a layer of HfO₂, less this stack's.", "check_against_measurements": "This method missed its check: for six elements, differences between mean shifts were 0.32 V off, where 0.25 was allowed and predicting no change gives 0.44. That supports a large change's direction, and not its size. The other quantities are unchecked. No measured shift was compared for Ag. Measured with Al alone, in other stacks: +40 mV for each 10¹⁴/cm² (Suarez-Segovia et al., IEEE Electron Device Letters), and +0.12 V for 0.56 nm of its oxide (Zheng et al., IEEE Transactions on Electron Devices, 2022).", "limits": "There is no silicon channel, gate metal or fixed charge, and the layer was put at the interface by hand. The potentials have no explicit long-range electrostatics. PET-MAD's energies favour large dipoles more than r²SCAN's do, so it probably exaggerates differences between layers. The slab's free faces can set its gap. The melt's height is fixed by an assumed volume for each oxide, which the added thickness mostly repeats.", "note": "This is one small glass. Its step scatters from glass to glass by 0.6 to 1.2 V, depending on the layer, so only the mean of many is a prediction. A state's shares are as the DFT code divides it among the atoms, and another division would give other shares.", "zero_of_the_shifts": "The blank only adds HfO₂ to HfO₂, which should shift nothing, yet its vacuum step lies 0.26 ± 0.05 V from that of the stack with no layer, for an unknown cause. So the zero of these shifts is unsure by about that much, and those from the blank were mostly more negative than the measured ones.", "threshold_shift_of_all_cells_V": {"mean": -0.353, "standard_error": 0.078, "cells": 125, "mean_from_the_stack_with_no_layer": -0.095}, "r2SCAN": {"vacuum_step_hafnia_less_silica_eV": -0.707, "slab_gap_eV": 3.543, "highest_filled_state_shares": {"O": 0.45, "Si": 0.0, "Hf": 0.03, "Ag": 0.51, "Al": 0.01}, "lowest_empty_state_shares": {"O": 0.49, "Si": 0.06, "Hf": 0.02, "Ag": 0.41, "Al": 0.02}, "threshold_shift_V": -1.151, "largest_force_left_eV_per_angstrom": 0.245, "dopants": {"Ag": {"effective_coordination_number": 4.49, "oxygen_bond_angstrom": 2.502, "share_of_its_oxygens_on_Si": 0.73, "share_of_its_oxygens_on_Hf": 0.27}, "Al": {"effective_coordination_number": 4.17, "oxygen_bond_angstrom": 1.801, "share_of_its_oxygens_on_Si": 0.32, "share_of_its_oxygens_on_Hf": 0.68}}, "Si_O_Si_bridges": 44, "oxygens_on_one_Si": 8, "O_O_bonds": 0}, "structure_from_the_learned_potentials": {"cell_angstrom": [10.5, 10.5, 29.0], "elements": "O O Si O Si O O O O O Si Si O O O O O O O Si O O Si O O O O O Si O O O O Si O Si O Si O O Si O O O Si O O O Si O Si Si Si Si Si O O O O O O O O O Si Si Si Si O Si O Si Hf O O O Hf Hf O O O O O O Hf Hf O O O O O O O O O O O O O O O Hf Hf O O Hf Hf O O Hf Hf O O O Hf O O Hf Hf Hf O Hf O O O O O Hf O O Hf Hf O Hf O O O O Hf Hf O O Hf Hf Ag O Al Al Al O O O Al Ag Al O Al O O O O O", "tags": "000100110111100000111011001101010000010101100100101111111100111110000000112212212121222121111221222222112111122221221122112121122211211112121112111111111111111111", "positions_angstrom": [[3.497, 2.172, 6.538], [4.709, 10.22, 8.864], [0.591, 2.062, 8.899], [7.387, 2.563, 9.403], [2.102, 1.363, 6.548], [1.678, 7.81, 5.44], [0.687, 1.972, 10.531], [3.094, 3.574, 12.096], [9.574, 1.588, 8.556], [8.77, 1.018, 10.884], [6.754, 3.914, 9.936], [9.196, 4.969, 11.524], [5.41, 3.691, 10.813], [1.025, 2.388, 5.882], [9.637, 4.157, 6.63], [4.038, 8.484, 6.092], [7.383, 0.137, 8.507], [5.687, 0.768, 6.698], [4.782, 7.7, 11.105], [4.238, 4.56, 11.498], [10.134, 5.822, 10.486], [10.448, 8.305, 9.173], [4.725, 1.008, 9.917], [7.734, 4.717, 10.907], [1.365, 6.654, 7.82], [8.922, 6.267, 8.251], [8.238, 7.568, 10.589], [2.349, 7.851, 10.107], [2.509, 8.99, 6.198], [8.907, 8.846, 12.785], [2.26, 10.498, 5.672], [3.435, 1.176, 10.95], [4.19, 7.248, 8.468], [8.236, 1.189, 9.375], [9.948, 6.637, 5.905], [6.011, 10.142, 7.839], [7.526, 5.428, 6.211], [3.78, 7.059, 10.001], [5.747, 3.474, 6.612], [4.893, 2.015, 13.022], [4.978, 2.168, 7.152], [8.835, 6.082, 12.711], [9.719, 3.51, 11.972], [4.911, 2.234, 8.795], [9.001, 5.64, 6.759], [6.632, 7.531, 12.976], [5.216, 6.1, 6.572], [1.629, 1.094, 8.096], [9.955, 1.89, 11.645], [0.963, 3.523, 8.259], [5.044, 7.152, 12.646], [9.432, 7.031, 9.589], [3.363, 2.005, 12.426], [1.568, 0.459, 14.748], [8.172, 7.568, 12.246], [3.56, 5.506, 10.365], [4.93, 5.528, 12.6], [10.117, 1.073, 13.0], [6.573, 4.87, 8.665], [2.074, 9.091, 7.75], [5.666, 4.093, 15.316], [5.936, 0.729, 10.998], [7.44, 0.87, 13.3], [1.37, 1.409, 16.027], [5.988, 0.796, 12.666], [6.244, 4.941, 7.058], [4.938, 7.596, 7.1], [1.471, 7.997, 8.746], [6.199, 8.6, 7.372], [1.042, 6.544, 6.221], [1.518, 5.007, 5.937], [0.704, 3.779, 6.657], [9.949, 9.084, 19.382], [4.681, 5.245, 19.956], [6.446, 6.535, 21.745], [9.946, 4.012, 21.555], [6.361, 4.01, 19.484], [8.195, 5.42, 22.037], [8.191, 9.299, 23.491], [9.913, 10.47, 17.633], [6.446, 4.011, 21.553], [4.833, 1.381, 16.048], [2.945, 6.534, 21.747], [0.219, 9.973, 14.803], [4.695, 5.421, 22.037], [1.194, 0.172, 22.023], [8.198, 6.86, 23.557], [8.362, 10.373, 19.812], [9.944, 1.292, 21.737], [2.82, 9.901, 14.912], [8.37, 7.824, 19.579], [6.393, 0.369, 18.184], [4.674, 2.667, 19.905], [4.693, 9.3, 23.495], [4.695, 6.859, 23.56], [1.2, 4.92, 19.835], [6.442, 9.263, 21.542], [4.693, 4.046, 23.506], [9.945, 6.538, 21.735], [4.693, 1.604, 23.552], [9.945, 9.266, 21.54], [6.446, 8.01, 23.128], [4.941, 5.206, 16.819], [7.076, 8.288, 17.577], [2.945, 9.261, 21.541], [8.329, 6.508, 17.982], [1.318, 6.503, 17.771], [10.195, 2.552, 18.671], [2.258, 1.318, 13.416], [1.194, 5.42, 22.036], [9.945, 8.008, 23.122], [1.196, 4.046, 23.508], [1.194, 1.604, 23.554], [2.958, 10.47, 17.978], [2.945, 8.009, 23.128], [2.944, 1.287, 21.736], [1.398, 7.862, 19.234], [6.784, 8.13, 15.672], [9.945, 2.754, 23.135], [6.444, 2.753, 23.134], [8.342, 5.065, 19.79], [3.088, 9.094, 19.437], [8.194, 4.046, 23.51], [10.083, 5.387, 17.919], [2.943, 4.011, 21.552], [4.656, 10.46, 19.949], [2.243, 7.418, 16.29], [4.693, 0.171, 22.021], [1.19, 6.859, 23.557], [6.444, 1.287, 21.739], [8.284, 1.364, 18.187], [4.538, 1.348, 18.36], [8.194, 1.604, 23.556], [3.11, 4.077, 19.504], [3.04, 5.251, 17.733], [6.515, 5.512, 17.996], [7.945, 6.554, 15.934], [1.193, 9.299, 23.494], [1.177, 1.241, 18.033], [8.194, 0.174, 22.022], [5.024, 6.765, 15.668], [7.722, 2.149, 16.479], [6.437, 9.158, 19.324], [2.945, 2.753, 23.131], [2.996, 9.449, 12.178], [10.02, 7.962, 17.375], [9.994, 4.219, 19.466], [4.503, 0.025, 15.033], [3.636, 7.993, 15.371], [7.631, 2.547, 19.516], [5.173, 10.114, 13.425], [3.864, 7.731, 13.574], [9.808, 9.33, 16.221], [7.396, 4.998, 14.292], [8.924, 10.374, 13.676], [4.716, 8.087, 19.086], [6.099, 2.603, 16.108], [1.071, 10.484, 19.809], [2.657, 2.503, 18.354], [4.973, 9.116, 15.91], [5.406, 3.229, 17.689], [8.291, 9.521, 15.298]]}, "structure_after_r2SCAN": {"cell_angstrom": [10.5, 10.5, 29.0], "elements": "O O Si O Si O O O O O Si Si O O O O O O O Si O O Si O O O O O Si O O O O Si O Si O Si O O Si O O O Si O O O Si O Si Si Si Si Si O O O O O O O O O Si Si Si Si O Si O Si Hf O O O Hf Hf O O O O O O Hf Hf O O O O O O O O O O O O O O O Hf Hf O O Hf Hf O O Hf Hf O O O Hf O O Hf Hf Hf O Hf O O O O O Hf O O Hf Hf O Hf O O O O Hf Hf O O Hf Hf Ag O Al Al Al O O O Al Ag Al O Al O O O O O", "tags": "000100110111100000111011001101010000010101100100101111111100111110000000112212212121222121111221222222112111122221221122112121122211211112121112111111111111111111", "positions_angstrom": [[3.497, 2.172, 6.538], [4.709, 10.22, 8.864], [0.591, 2.062, 8.899], [7.436, 2.594, 9.42], [2.102, 1.363, 6.548], [1.678, 7.81, 5.44], [0.73, 1.977, 10.515], [3.119, 3.493, 12.011], [9.574, 1.588, 8.556], [8.829, 0.987, 10.866], [6.807, 3.95, 9.954], [9.278, 4.988, 11.507], [5.464, 3.721, 10.824], [1.025, 2.388, 5.882], [9.637, 4.157, 6.63], [4.038, 8.484, 6.092], [7.383, 0.137, 8.507], [5.687, 0.768, 6.698], [4.807, 7.626, 11.066], [4.224, 4.54, 11.458], [10.204, 5.781, 10.404], [10.448, 8.305, 9.173], [4.78, 1.005, 9.875], [7.8, 4.768, 10.903], [1.365, 6.654, 7.82], [8.922, 6.267, 8.251], [8.343, 7.607, 10.589], [2.347, 7.818, 10.103], [2.509, 8.99, 6.198], [8.672, 8.894, 12.933], [2.26, 10.498, 5.672], [3.507, 1.119, 10.87], [4.19, 7.248, 8.468], [8.236, 1.189, 9.375], [9.948, 6.637, 5.905], [6.011, 10.142, 7.839], [7.526, 5.428, 6.211], [3.773, 7.019, 9.988], [5.747, 3.474, 6.612], [4.947, 1.923, 12.964], [4.978, 2.168, 7.152], [9.071, 6.144, 12.663], [9.769, 3.512, 11.962], [4.911, 2.234, 8.795], [9.001, 5.64, 6.759], [6.724, 7.301, 12.815], [5.216, 6.1, 6.572], [1.629, 1.094, 8.096], [10.008, 1.896, 11.623], [0.963, 3.523, 8.259], [5.131, 7.081, 12.602], [9.478, 7.01, 9.574], [3.453, 1.943, 12.307], [2.159, 0.429, 14.702], [8.236, 7.522, 12.228], [3.548, 5.453, 10.297], [4.77, 5.499, 12.623], [10.221, 1.054, 12.952], [6.573, 4.87, 8.665], [2.074, 9.091, 7.75], [6.407, 4.284, 14.982], [6.062, 0.809, 10.884], [7.576, 1.248, 13.229], [1.966, 1.549, 15.821], [6.177, 0.888, 12.526], [6.244, 4.941, 7.058], [4.938, 7.596, 7.1], [1.471, 7.997, 8.746], [6.199, 8.6, 7.372], [1.042, 6.544, 6.221], [1.518, 5.007, 5.937], [0.704, 3.779, 6.657], [10.731, 9.301, 19.12], [5.51, 5.471, 19.627], [7.281, 6.796, 21.426], [10.781, 4.273, 21.236], [7.176, 4.234, 19.165], [9.03, 5.68, 21.718], [9.026, 9.56, 23.172], [10.67, 10.672, 17.396], [7.281, 4.271, 21.234], [5.616, 1.57, 15.811], [3.78, 6.795, 21.428], [1.012, 9.81, 14.711], [5.53, 5.681, 21.718], [2.029, 0.433, 21.704], [9.034, 7.121, 23.238], [9.158, 10.644, 19.516], [10.78, 1.552, 21.418], [3.546, 10.097, 14.882], [9.115, 8.076, 19.347], [7.235, 0.612, 17.848], [5.516, 2.893, 19.599], [5.528, 9.56, 23.176], [5.53, 7.12, 23.241], [2.014, 5.184, 19.496], [7.277, 9.524, 21.222], [5.528, 4.307, 23.187], [10.78, 6.798, 21.416], [5.528, 1.865, 23.233], [10.78, 9.527, 21.22], [7.281, 8.27, 22.808], [5.716, 5.351, 16.48], [7.83, 8.452, 17.311], [3.78, 9.521, 21.222], [9.098, 6.738, 17.748], [2.088, 6.649, 17.652], [11.018, 2.782, 18.405], [2.387, 1.164, 13.213], [2.029, 5.681, 21.717], [10.78, 8.268, 22.803], [2.031, 4.307, 23.189], [2.03, 1.864, 23.235], [3.759, 10.68, 17.694], [3.78, 8.27, 22.809], [3.779, 1.548, 21.416], [2.162, 8.08, 19.061], [7.472, 8.279, 15.414], [10.78, 3.014, 22.816], [7.28, 3.013, 22.814], [9.152, 5.329, 19.499], [3.888, 9.293, 19.133], [9.029, 4.306, 23.19], [10.836, 5.556, 17.616], [3.778, 4.271, 21.233], [5.485, 10.691, 19.626], [3.006, 7.715, 16.322], [5.528, 0.432, 21.702], [2.025, 7.12, 23.238], [7.28, 1.548, 21.42], [9.073, 1.59, 17.843], [5.33, 1.557, 18.059], [9.03, 1.865, 23.236], [3.951, 4.28, 19.194], [3.826, 5.409, 17.436], [7.327, 5.683, 17.638], [8.76, 6.794, 15.636], [2.029, 9.559, 23.175], [1.958, 1.447, 17.82], [9.03, 0.434, 21.703], [5.735, 6.985, 15.438], [8.547, 2.519, 16.116], [7.248, 9.4, 19.035], [3.78, 3.014, 22.812], [2.993, 9.346, 12.261], [10.722, 8.156, 17.204], [10.782, 4.433, 19.178], [5.201, 0.178, 14.903], [4.316, 8.231, 15.326], [8.5, 2.813, 19.159], [5.707, 10.06, 13.287], [4.115, 7.835, 13.578], [10.448, 9.493, 16.036], [8.976, 4.634, 15.043], [8.903, 10.562, 13.558], [5.531, 8.308, 18.858], [6.85, 2.806, 15.772], [1.884, 10.712, 19.526], [3.469, 2.692, 18.078], [5.713, 9.312, 15.807], [6.22, 3.421, 17.381], [8.881, 9.91, 15.254]]}, "run_times": ["melt and quench of 2 cells with the learned potential PET-MAD, 64 runs (162 atoms): 2,179 to 6,500 s each on 4 vCPUs (AMD EPYC, Intel Xeon).", "r²SCAN relaxation, 127 runs (162 atoms): 92 to 948 s each on 16 vCPUs (AMD EPYC, Intel Xeon).", "HSE06 single point, 4 runs (162 atoms): 328 to 1,134 s each on 16 vCPUs (AMD EPYC, Intel Xeon)."]}